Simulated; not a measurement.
{"material": "amorphous Sn₅₀In₁₈Si₁₈Ga₁₄ oxide", "family": "amorphous oxide semiconductors", "design": {"base": "Sn", "second": "In", "second_percent": 18, "third": "Ga", "third_percent": 14, "fourth": "Si", "fourth_percent": 18}, "nominal_atomic_percent": {"Ga": 4.93, "In": 6.34, "O": 64.79, "Si": 6.34, "Sn": 17.61}, "method": "One cell of this glass, which learned potentials quenched from the melt and DFT then relaxed. One cell's values scatter about the glass's. Springs kept the hot anions from pairing. So fast a quench leaves more disorder than a real glass has, and the composition may really crystallise or unmix. VASP then calculated the cells in r²SCAN+rVV10 at one k-point, without spin. A cell counts as relaxed if no force is over 0.15 eV/Å. A learned potential proposes how the ions follow a strain or a field, and directions in which it slides are pinned. That can leave one cell's modulus a fifth too high. The moduli are Voigt's averages, an upper bound. Neighbours are counted within 1.32 times the cation's usual distance to its three nearest anions, and their means are over the cations. The mean bond length averages each kind of bond's median. The formation energy is from the elements' crystals and molecules, whose runs had their own cutoff and k-meshes, with no correction. The electrons' responses are plain r²SCAN's. ε∞ is from our DFT code, by perturbation theory on a 3×3×3 mesh, with the cells as VASP had relaxed them. The ions' part of κ is VASP's, with Born charges from a finite field at one k-point. The spectrum is VASP's, of independent electrons on a 3×3×3 mesh, with the empty bands raised by HSE06's shift. Tauc's line is fitted where α is 30,000 to 200,000 per cm, and no gap is given where it ends well below the cells' lowest transitions. The index is at 633 nm, from our DFT code's ε∞, with that spectrum's dispersion.", "check_against_measurements": {"summary": "Against measurements on dense films and bulk glasses of oxides and oxynitrides, this method's mean error, and its root-mean-square error in a change, were: density 1% low and 5% (45 cases); Young's modulus 18% low and 21% (29 cases); index 1% high and 3% (34 cases); dielectric constant κ 3% low and 37% (76 cases); Tauc gap 13% low and 23% (31 cases, and 1 with no value). Over amorphous materials of all sorts, they were 1% high and 2% for 50 bond lengths, and 1% high and 13% for 53 coordination numbers. No formation energy or thermal conductivity was compared. Those cases had ε∞ from VASP's finite field at one k-point, so the index and κ with our DFT code's ε∞ haven't been compared with measurements.", "properties": {"density": {"bar": "met", "least_change_taken_as_resolved": "12%"}, "Young's modulus": {"bar": "missed, with an error in a change of 21% (23% among films), against a bar of 11% and 64% for predicting no change", "least_change_taken_as_resolved": "26%"}, "refractive index": {"bar": "missed, with an error in a change of 4.1% among films, against a bar of 3.5% and 19% for predicting no change", "least_change_taken_as_resolved": "7%"}, "dielectric constant κ": {"bar": "missed, with an error in a change of 37% (45% among films), against a bar of 15% and 90% for predicting no change", "least_change_taken_as_resolved": "57%"}, "mean bond length": {"bar": "missed, with an error in a change of 2.7% among films, against a bar of 2% and 22% for predicting no change", "least_change_taken_as_resolved": "4%"}, "mean coordination number": {"bar": "missed, with an error in a change of 13% (15% among films), against a bar of 10% and 69% for predicting no change", "least_change_taken_as_resolved": "17%"}}}, "atoms_in_the_cell": {"Ga": 5, "In": 7, "O": 66, "Si": 6, "Sn": 18}, "density_g_per_cm3": 5.726, "youngs_modulus_gpa": 122.458, "mean_coordination": 5.389, "mean_bond_length_angstrom": 2.01, "formation_energy_ev_per_atom": -1.992, "static_dielectric_constant": 11.371, "refractive_index": 1.979, "bulk_modulus_gpa": 100.516, "shear_modulus_gpa": 47.21, "electronic_dielectric_constant": 3.773, "hse06_gap_between_levels_at_gamma_ev": 2.836, "failures": [], "structure_from_the_learned_potential": {"cubic_cell_side_angstrom": 10.964, "positions_angstrom": {"Ga": [[7.813, 3.282, 9.179], [10.05, 3.922, 7.152], [2.09, 4.487, 1.853], [2.094, 4.43, 7.393], [3.024, 2.799, 9.745]], "In": [[5.457, 8.358, 9.182], [6.312, 8.139, 4.809], [10.806, 0.959, 9.15], [9.194, 3.569, 3.847], [4.012, 2.098, 1.504], [3.343, 7.906, 6.8], [8.391, 9.305, 7.861]], "O": [[4.946, 8.033, 0.203], [8.045, 4.722, 2.468], [7.106, 1.36, 6.79], [2.556, 9.56, 0.24], [1.816, 5.939, 3.01], [2.043, 9.61, 6.496], [4.898, 9.081, 6.122], [10.398, 8.577, 7.657], [6.278, 10.397, 10.656], [1.427, 7.732, 9.627], [5.424, 3.954, 0.948], [9.922, 6.12, 9.896], [9.835, 5.747, 7.127], [2.678, 3.394, 0.446], [3.538, 4.139, 8.552], [4.177, 1.477, 10.407], [4.044, 10.842, 1.907], [8.369, 4.234, 10.773], [5.784, 5.8, 10.293], [7.521, 7.995, 9.261], [3.521, 9.118, 8.744], [6.064, 1.765, 1.985], [0.724, 3.513, 6.483], [2.599, 1.661, 5.743], [4.782, 6.773, 7.919], [2.853, 7.325, 4.855], [9.52, 2.436, 6.034], [5.614, 6.251, 4.979], [7.199, 10.236, 2.065], [5.455, 4.062, 6.428], [1.808, 2.011, 8.666], [7.911, 7.919, 6.237], [6.369, 10.226, 8.149], [5.64, 3.765, 3.993], [1.656, 0.666, 1.779], [0.382, 0.62, 7.057], [2.818, 4.578, 5.586], [8.884, 2.307, 2.034], [7.443, 5.054, 8.439], [7.864, 4.771, 5.245], [7.475, 1.758, 10.556], [10.812, 2.176, 10.868], [8.279, 6.977, 0.946], [0.202, 0.0, 4.472], [4.358, 0.841, 7.691], [9.589, 3.037, 8.713], [8.055, 7.161, 3.616], [1.385, 10.434, 9.127], [8.166, 1.529, 4.347], [6.046, 2.921, 8.873], [3.016, 3.144, 3.023], [0.104, 2.566, 3.527], [9.915, 10.75, 1.212], [3.636, 5.916, 1.363], [0.299, 4.465, 1.33], [5.027, 1.19, 4.717], [6.081, 6.254, 2.013], [9.074, 10.716, 9.405], [4.992, 8.446, 3.063], [6.818, 10.201, 4.823], [2.175, 9.017, 2.679], [10.406, 5.213, 4.554], [1.664, 6.366, 7.026], [9.09, 10.662, 6.309], [0.847, 4.769, 8.901], [10.843, 7.728, 5.098]], "Si": [[2.476, 10.245, 1.695], [8.446, 1.154, 5.932], [7.684, 6.322, 2.28], [5.166, 5.589, 0.861], [6.202, 4.785, 5.135], [2.184, 9.139, 9.705]], "Sn": [[1.281, 6.051, 4.944], [3.28, 7.374, 2.905], [5.459, 9.459, 1.372], [10.625, 4.206, 10.475], [7.921, 6.251, 10.083], [2.395, 0.393, 7.519], [5.596, 10.932, 6.323], [0.615, 1.773, 5.327], [8.216, 10.897, 0.268], [0.067, 9.619, 5.943], [10.771, 1.458, 1.832], [5.754, 0.946, 9.312], [9.09, 6.584, 5.364], [7.288, 3.206, 1.239], [6.62, 0.67, 3.492], [0.169, 6.791, 8.412], [3.932, 3.021, 4.843], [5.397, 4.893, 8.265]]}}, "structure_relaxed_by_dft": {"cubic_cell_side_angstrom": 10.939, "positions_angstrom": {"Ga": [[7.798, 3.264, 9.145], [10.025, 3.921, 7.132], [2.082, 4.493, 1.842], [2.097, 4.416, 7.386], [3.016, 2.794, 9.718]], "In": [[5.445, 8.344, 9.161], [6.291, 8.118, 4.809], [10.77, 0.978, 9.115], [9.168, 3.56, 3.844], [3.989, 2.092, 1.5], [3.332, 7.889, 6.793], [8.381, 9.278, 7.846]], "O": [[4.936, 7.977, 0.206], [8.036, 4.712, 2.456], [7.099, 1.366, 6.803], [2.571, 9.551, 0.256], [1.79, 5.937, 3.008], [2.041, 9.595, 6.471], [4.874, 9.07, 6.101], [10.386, 8.558, 7.633], [6.246, 10.357, 10.629], [1.418, 7.723, 9.626], [5.396, 3.942, 0.935], [9.902, 6.109, 9.881], [9.813, 5.75, 7.115], [2.647, 3.386, 0.44], [3.54, 4.154, 8.546], [4.158, 1.457, 10.385], [4.048, 10.817, 1.925], [8.351, 4.216, 10.745], [5.78, 5.776, 10.257], [7.511, 7.986, 9.257], [3.512, 9.108, 8.732], [6.043, 1.749, 1.965], [0.725, 3.528, 6.441], [2.602, 1.649, 5.718], [4.786, 6.763, 7.891], [2.846, 7.31, 4.854], [9.504, 2.432, 6.007], [5.593, 6.228, 4.96], [7.185, 10.19, 2.062], [5.443, 4.03, 6.4], [1.8, 2.031, 8.615], [7.878, 7.886, 6.245], [6.361, 10.199, 8.126], [5.649, 3.742, 3.96], [1.665, 0.683, 1.788], [0.374, 0.625, 7.028], [2.828, 4.571, 5.573], [8.849, 2.279, 2.026], [7.445, 5.039, 8.397], [7.854, 4.759, 5.237], [7.462, 1.734, 10.527], [10.799, 2.168, 10.855], [8.25, 6.981, 0.941], [0.207, 0.01, 4.433], [4.347, 0.842, 7.68], [9.575, 2.999, 8.683], [8.031, 7.143, 3.618], [1.381, 10.43, 9.12], [8.125, 1.536, 4.339], [6.014, 2.924, 8.875], [3.015, 3.155, 3.02], [0.108, 2.576, 3.51], [9.893, 10.703, 1.224], [3.613, 5.898, 1.356], [0.278, 4.486, 1.339], [5.02, 1.188, 4.713], [6.064, 6.23, 2.009], [9.062, 10.682, 9.381], [4.983, 8.417, 3.066], [6.816, 10.173, 4.817], [2.166, 8.997, 2.692], [10.383, 5.197, 4.547], [1.66, 6.356, 7.021], [9.069, 10.631, 6.282], [0.84, 4.751, 8.884], [10.819, 7.715, 5.073]], "Si": [[2.477, 10.231, 1.717], [8.427, 1.156, 5.921], [7.665, 6.312, 2.275], [5.142, 5.584, 0.846], [6.195, 4.764, 5.109], [2.177, 9.131, 9.701]], "Sn": [[1.282, 6.018, 4.945], [3.268, 7.355, 2.909], [5.437, 9.419, 1.365], [10.601, 4.194, 10.46], [7.907, 6.235, 10.056], [2.388, 0.394, 7.501], [5.587, 10.908, 6.309], [0.623, 1.779, 5.303], [8.199, 10.851, 0.266], [0.068, 9.605, 5.91], [10.742, 1.445, 1.833], [5.741, 0.942, 9.292], [9.074, 6.578, 5.353], [7.261, 3.198, 1.234], [6.596, 0.655, 3.476], [0.17, 6.785, 8.404], [3.936, 3.016, 4.832], [5.397, 4.884, 8.233]]}}, "run_times": ["r²SCAN response to a field in our DFT code, 4 runs (97 to 102 atoms): 28 to 36 s each on one H100."]}